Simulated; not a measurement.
{"formula": "Bi4GeS7", "space_group": "Cm", "property": "electric field gradients and quadrupole couplings", "method": {"name": "r²SCAN+rVV10", "program": "dft", "known_error": "In our tests on 74 crystals, 83 quadrupole couplings of various elements lay typically 10% from the measured ones, and within 25% four times in five, though small ones can be far off."}, "notes": ["The gradients are for atoms at rest. Vzz is the tensor's principal value of largest size. A coupling is the size of eQVzz/h, for the isotope's tabulated quadrupole moment Q (Stone, IAEA, INDC(NDS)-0833, 2021, and for Bi arXiv:2503.19488). A site's number counts its element's sites in the structure's order. The gradients are calculated with harder PAW data than usual, which can change the gradients at elements other than Bi by about a tenth.", "Spin–orbit coupling is left out, which can move the gradients at and beside Bi. In our tests it moved some heavy elements' by next to nothing, and Bi's in Bi₂Se₃ by over half.", "The remaining notes are on the crystal's structure and ground state.", "The ground state's two gaps alone don't show whether spin–orbit coupling has inverted the bands.", "Without spin–orbit coupling, the gap in r²SCAN+rVV10 of a compound of Pb, Bi or Po can be far wider than the real one, as it is in PbTe and Bi₂Te₃.", "With spin–orbit coupling a gap in r²SCAN+rVV10 is usually too narrow, unless the bands are inverted, so it needn't be nearer the real one than the gap without."], "caution": "Some of these results are doubtful; see the notes after them.", "structure": {"cell": {"a": 12.954, "b": 3.948, "c": 11.982, "beta": 105.05}, "sites": [["Bi", "2a", 0, 0, 0], ["Bi", "2a", 0.1419, 0, 0.426], ["Bi", "2a", 0.3061, 0, 0.1527], ["Bi", "2a", 0.6611, 0, 0.7484], ["Ge", "2a", 0.8962, 0, 0.5712], ["S", "2a", 0.0243, 0, 0.7722], ["S", "2a", 0.2789, 0, 0.6389], ["S", "2a", 0.3456, 0, 0.9436], ["S", "2a", 0.5272, 0, 0.5316], ["S", "2a", 0.662, 0, 0.0276], ["S", "2a", 0.7525, 0, 0.3532], ["S", "2a", 0.9615, 0, 0.2131]], "relaxed_in": "r²SCAN+rVV10", "starting_structure": "a calculated one from the Alexandria database"}, "values": {"sites": {"Bi1": {"Vzz_1e21_V_per_m2": 3.75, "asymmetry": 0.6, "Vzz_axis": "at 41° to its shortest bond (to S)", "isotope": "209Bi", "quadrupole_coupling_size_MHz": 38.3, "highest_NQR_line_MHz": 6.19}, "Bi2": {"Vzz_1e21_V_per_m2": -4.49, "asymmetry": 0.97, "Vzz_axis": "at 40° to its shortest bond (to S)", "isotope": "209Bi", "quadrupole_coupling_size_MHz": 45.9, "highest_NQR_line_MHz": 7.03}, "Bi3": {"Vzz_1e21_V_per_m2": -12.4, "asymmetry": 0.08, "Vzz_axis": "at 24° to its shortest bond (to S)", "isotope": "209Bi", "quadrupole_coupling_size_MHz": 127, "highest_NQR_line_MHz": 21.1}, "Bi4": {"Vzz_1e21_V_per_m2": -12.2, "asymmetry": 0.7, "Vzz_axis": "at 56° to its shortest bond (to S)", "isotope": "209Bi", "quadrupole_coupling_size_MHz": 125, "highest_NQR_line_MHz": 19.9}, "Ge": {"Vzz_1e21_V_per_m2": -3.94, "asymmetry": 0.11, "isotope": "73Ge", "quadrupole_coupling_size_MHz": 18.7, "highest_NQR_line_MHz": 3.11}, "S1": {"Vzz_1e21_V_per_m2": -2.72, "asymmetry": 0.38, "isotope": "33S", "quadrupole_coupling_size_MHz": 4.56, "highest_NQR_line_MHz": 2.33}, "S2": {"Vzz_1e21_V_per_m2": 2.27, "asymmetry": 0.69, "isotope": "33S", "quadrupole_coupling_size_MHz": 3.81, "highest_NQR_line_MHz": 2.05}, "S3": {"Vzz_1e21_V_per_m2": 3.15, "asymmetry": 0.08, "isotope": "33S", "quadrupole_coupling_size_MHz": 5.28, "highest_NQR_line_MHz": 2.64}, "S4": {"Vzz_1e21_V_per_m2": 1.87, "asymmetry": 0.32, "isotope": "33S", "quadrupole_coupling_size_MHz": 3.14, "highest_NQR_line_MHz": 1.6}, "S5": {"Vzz_1e21_V_per_m2": -7.3, "asymmetry": 0.03, "isotope": "33S", "quadrupole_coupling_size_MHz": 12.3, "highest_NQR_line_MHz": 6.13}, "S6": {"Vzz_1e21_V_per_m2": -6.09, "asymmetry": 0.29, "isotope": "33S", "quadrupole_coupling_size_MHz": 10.2, "highest_NQR_line_MHz": 5.18}, "S7": {"Vzz_1e21_V_per_m2": 1.81, "asymmetry": 0.33, "isotope": "33S", "quadrupole_coupling_size_MHz": 3.04, "highest_NQR_line_MHz": 1.55}}}, "ground_state": {"method": "r²SCAN+rVV10", "program": "dft", "energy_above_hull_meV_per_atom": 49, "magnetic_order": "none"}, "notes_on_the_results": {"notes": ["By Löwdin's projections, Bi2's p orbital along the axis of Vzz holds 0.73 electrons, and the two across it 0.72 each on average; Bi3's p orbital along the axis of Vzz holds 0.75 electrons, and the two across it 0.71 each on average; Bi4's p orbital along the axis of Vzz holds 0.74 electrons, and the two across it 0.71 each on average. These counts move charge from anions to cations, so they compare only between sites with like neighbours, and to about 0.03 electron. In our tests an imbalance of under 0.2 electron followed the gradient poorly.", "Where the asymmetry is near 1, Vzz's sign and axis say little.", "The remaining notes are on the crystal's structure and ground state.", "The crystal's relaxation moved far from the starting structure.", "The crystal's strongest bonds, judged by their lengths, formed layers before its relaxation, and now form a three-dimensional network."]}, "run_times": {"this_property": ["r²SCAN+rVV10 single point with electric field gradients (12 atoms, 150 k-points, 800 eV cutoff): 34 s on 16 vCPUs (AMD EPYC).", "r²SCAN+rVV10 single point (12 atoms, 150 k-points): 16 s on 16 vCPUs (AMD EPYC).", "Together these used 13 vCPU-minutes."]}}